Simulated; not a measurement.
{"formula": "Sc3TlB", "space_group": "Pm-3m", "property": "plasma frequency and Fermi velocity", "method": {"name": "r²SCAN", "program": "The DFT code and BoltzTraP2 26.3.1", "known_error": "In our tests on 28 metals, its plasma frequencies missed the measured ones by 13% in the median and were mostly too high, most of all in the magnets Fe and FeSn, at 1.7 and 2.6 times the measured."}, "notes": ["BoltzTraP2 interpolated the bands from 85 irreducible k-points. The sums over the Fermi surface are at 300 K, without spin–orbit coupling. The plasma frequency is Drude's, unscreened. All electrons are taken to have one mean free path λ, which isn't calculated. Correlations that make electrons heavier are left out."], "structure": {"cell": {"a": 4.674}, "sites": [["Sc", "3c", 0, 0.5, 0.5], ["Tl", "1a", 0, 0, 0], ["B", "1b", 0.5, 0.5, 0.5]], "relaxed_in": "r²SCAN", "starting_structure": "a calculated one from the Materials Project"}, "values": {"plasma_frequency_eV": 2.89, "rms_fermi_velocity_1e5_m_per_s": 2.89, "resistivity_times_mean_free_path_1e-16_ohm_m2": 19.0}, "ground_state": {"method": "r²SCAN", "program": "dft", "energy_above_hull_meV_per_atom": 70, "magnetic_order": "none"}, "notes_on_the_results": {"notes": ["On their own k-mesh, these sums have 0.78 states per eV and atom at the Fermi level."]}, "run_times": {"this_property": ["r²SCAN single point with band energies, 3 runs (5 atoms, 500 k-points): from 9 s (bands at 40 k-points) to 14 s (bands at 320 k-points) on 4 vCPUs (AMD EPYC), summing to 34 s.", "BoltzTraP2, band interpolation and Boltzmann transport, 2 runs (5 atoms, 6 bands): 4 s (40 irreducible k-points) and 5 s (85 irreducible k-points) on 4 vCPUs (AMD EPYC).", "Together these used 2.9 vCPU-minutes."]}}